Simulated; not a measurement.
{"formula": "KInSe2", "space_group": "C2/c", "property": "the gap, split-off energies, and Rashba and valley splittings of an insulator", "method": {"name": "a study of the band edges with spin–orbit coupling, starting from the crystal as relaxed in r²SCAN+rVV10", "program": "dft", "settings": {"functional": "r2SCAN"}, "run_in": "r²SCAN with spin–orbit coupling", "as_run": ["The DFT code calculated the crystal again in r²SCAN with spin–orbit coupling, self-consistently and with no atom moved."], "in_general": "The DFT code finds the band edges self-consistently with spin–orbit coupling, on the ground state's structure. A Rashba or other linear coefficient is half the slope at which the spins' branches part, from where time reversal joins them. In r²SCAN, split-off energies lie typically 5% under the measurements in Carrier and Wei (arXiv:cond-mat/0403409). One giant Rashba splitting matches Sakano's photoemission (arXiv:1205.3005). The gaps are too narrow. The DFT code gives the levels and spins. Our own scripts take their differences and slopes, and take the crystal field out of a split-off energy by Hopfield's model."}, "notes": ["The DFT code calculated the crystal again in r²SCAN with spin–orbit coupling, self-consistently and with no atom moved.", "The crystal has an inversion, which with time reversal keeps every level twofold, so no band's spins are split."], "structure": {"cell": {"a": 11.438, "b": 11.441, "c": 15.463, "beta": 98.7}, "sites": [["K", "8f", 0.0174, 0.1684, 0.3853], ["K", "8f", 0.232, 0.416, 0.1218], ["In", "8f", 0.1019, 0.1977, 0.6515], ["In", "8f", 0.146, 0.4461, 0.8425], ["Se", "4e", 0, 0.4131, 0.25], ["Se", "4e", 0, 0.9402, 0.25], ["Se", "8f", 0.0587, 0.3107, 0.9495], ["Se", "8f", 0.1989, 0.0599, 0.5505], ["Se", "8f", 0.238, 0.1737, 0.2596]], "relaxed_in": "r²SCAN+rVV10", "starting_structure": "a measured one from the Crystallography Open Database"}, "values": {"band_gap_with_spin–orbit_coupling_in_r²SCAN_in_eV": 2.01, "split-off_energy_of_the_valence_edge_in_r²SCAN_in_eV": null, "spin_splitting_at_the_valence_edge_in_r²SCAN_in_meV": 0, "linear_coefficient_of_the_valence_edge's_spin_splitting_in_r²SCAN_in_eV_Å": 0, "share_of_Rashba's_pattern_in_the_valence_edge's_spins_in_r²SCAN_in_%": 0, "share_of_the_valence_edge's_spins_on_one_axis_in_r²SCAN_in_%": null, "overall_share_of_the_valence_edge's_spins_on_one_axis_in_r²SCAN_in_%": null, "split-off_energy_of_the_conduction_edge_in_r²SCAN_in_eV": null, "spin_splitting_at_the_conduction_edge_in_r²SCAN_in_meV": 0, "linear_coefficient_of_the_conduction_edge's_spin_splitting_in_r²SCAN_in_eV_Å": 0, "share_of_Rashba's_pattern_in_the_conduction_edge's_spins_in_r²SCAN_in_%": 0, "share_of_the_conduction_edge's_spins_on_one_axis_in_r²SCAN_in_%": null, "overall_share_of_the_conduction_edge's_spins_on_one_axis_in_r²SCAN_in_%": null, "valley_splitting_of_the_valence_edge_in_r²SCAN_in_meV": 0}, "notes_on_the_results": {"notes": ["Band gap with the coupling: 2.01 eV, direct, at Γ, against 2.10 eV without it.", "Without the coupling, neither edge is a threefold level that lies clear of the other bands, so no split-off energy is given."]}, "run_times": {"this_calculation": ["r²SCAN single point (32 atoms, 12 k-points): 15 s on 4 vCPUs (AMD EPYC).", "r²SCAN single point (32 atoms, 48 k-points): 14 s on 16 vCPUs (AMD EPYC).", "r²SCAN single point with band energies, 2 runs (32 atoms, 12 k-points): 17 s (bands at 5 k-points) and 41 s (bands at 36 k-points) on 16 vCPUs (AMD EPYC).", "r²SCAN+SOC single point with band energies (32 atoms, 12 k-points, with a search for the band edges over many further k-points): 42 s on 16 vCPUs (AMD EPYC).", "Together these used 31 vCPU-minutes."]}}